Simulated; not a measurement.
{"formula": "CaSnP4O12", "space_group": "C2/c", "property": "phonon spectrum", "method": {"name": "harmonic phonons by finite displacements in r²SCAN", "program": "Our DFT code for the forces and phonopy 4.13 for the interpolation, with our own scripts for the force constants and sums", "known_error": "In our tests of r²SCAN, 11 of 136 crystals with a measured structure had an imaginary mode, and in 7 crystals whose lowest mode was at 20i to 73i cm⁻¹, VASP's lay within 9 cm⁻¹ of it."}, "notes": ["The force constants are from frozen waves at 6 distinct wavevectors, on a superlattice that is at least 15 Å across.", "The LO–TO splitting is from Born charges and ε∞ found by perturbation theory in our DFT code with r²SCAN.", "The optical frequencies at Γ are without the shift of the longitudinal modes.", "The zone's boundary is listed only where a wave doubles the cell.", "The dispersion's lines are in the reciprocal axes of the conventional cell, and run from Γ up to the wave that doubles the primitive cell. A point with * is interpolated, which is least sure for the lowest branches, and can make a real mode imaginary. At ζ = 0 the longitudinal modes have their shift for that direction. Only the lowest and the highest modes are listed, and … stands for the rest.", "A negative frequency is an imaginary one.", "Wavevectors q are in the reciprocal axes of the conventional cell.", "The values leave out spin–orbit coupling.", "The remaining notes are on the crystal's structure and ground state.", "The gap in r²SCAN is typically 20 to 30% too narrow, by our tests.", "With spin–orbit coupling a gap in r²SCAN is usually too narrow, so it needn't be nearer the real one than the gap without."], "caution": "Some of these results are doubtful; see the notes after them.", "structure": {"cell": {"a": 12.969, "b": 8.772, "c": 11.064, "beta": 120.56}, "sites": [["Ca", "4e", 0, 0.5277, 0.25], ["Sn", "4c", 0.25, 0.25, 0], ["P", "8f", 0.005, 0.231, 0.4782], ["P", "8f", 0.184, 0.0057, 0.68], ["O", "8f", 0.0321, 0.2687, 0.9164], ["O", "8f", 0.0429, 0.3561, 0.4205], ["O", "8f", 0.1022, 0.1425, 0.1523], ["O", "8f", 0.1069, 0.1029, 0.5397], ["O", "8f", 0.2065, 0.4554, 0.8232], ["O", "8f", 0.1998, 0.0846, 0.8061]], "relaxed_in": "r²SCAN", "starting_structure": "a calculated one from the Materials Project"}, "values": {"has_imaginary_modes": true, "most_imaginary_frequency_cm-1": -92, "most_imaginary_at": "Γ", "highest_frequency_cm-1": 1341, "optical_frequencies_at_gamma_cm-1": [-92, -66, 57, 61, 66, 68, 74, 76, 80, 84, 86, 92, 96, 99, 109, 112, 113, 121, 124, 131, 133, 134, 138, 140, 162, 166, 188, 191, 197, 203, 215, 227, 236, 243, 246, 263, 264, 265, 270, 298, 304, 306, 309, 320, 328, 329, 330, 351, 363, 369, 369, 385, 388, 437, 437, 440, 440, 441, 444, 454, 457, 485, 500, 509, 522, 531, 533, 536, 540, 561, 561, 563, 569, 653, 657, 684, 690, 704, 709, 768, 789, 897, 897, 971, 983, 1008, 1011, 1043, 1049, 1057, 1064, 1082, 1087, 1094, 1101, 1128, 1144, 1226, 1226, 1242, 1254, 1260, 1276, 1285, 1291], "highest_longitudinal_frequency_at_gamma_cm-1": 1336, "frequencies_at_zone_boundary_cm-1": {"q = (1/2, 1/2, 1/2)": [-88, -70, 30, 44, 46, 54, 56, 65, 69, 75, 78, 79, 84, 93, 97, 99, 104, 107, 112, 114, 117, 123, 129, 138, 142, 145, 155, 157, 166, 179, 183, 199, 207, 211, 220, 224, 240, 248, 264, 265, 269, 296, 298, 304, 309, 313, 320, 324, 332, 335, 349, 357, 369, 377, 378, 383, 432, 436, 438, 441, 442, 454, 460, 472, 489, 490, 509, 515, 528, 538, 547, 552, 561, 565, 566, 567, 652, 654, 687, 693, 707, 711, 776, 780, 897, 897, 986, 992, 1014, 1035, 1035, 1054, 1057, 1071, 1085, 1089, 1098, 1104, 1132, 1140, 1225, 1231, 1248, 1260, 1261, 1274, 1281, 1327], "q = (1, 0, 0)": [-79, -76, 3, 43, 56, 61, 64, 65, 68, 73, 74, 84, 85, 88, 92, 100, 105, 107, 119, 125, 131, 132, 135, 136, 141, 144, 149, 162, 162, 174, 180, 191, 201, 214, 214, 227, 228, 259, 270, 270, 287, 294, 297, 301, 313, 314, 316, 317, 336, 338, 340, 354, 371, 374, 377, 377, 434, 437, 440, 443, 446, 454, 466, 467, 485, 500, 511, 524, 525, 532, 533, 540, 561, 563, 565, 567, 653, 658, 693, 697, 700, 720, 770, 781, 896, 897, 985, 997, 1024, 1025, 1047, 1050, 1057, 1075, 1091, 1092, 1099, 1109, 1123, 1138, 1224, 1230, 1238, 1256, 1261, 1266, 1276, 1341], "q = (0, 0, 1/2)": [-64, -64, 39, 39, 42, 42, 68, 68, 70, 70, 81, 81, 91, 91, 100, 100, 105, 105, 115, 115, 123, 123, 128, 128, 138, 138, 153, 153, 177, 177, 198, 198, 211, 211, 230, 230, 242, 242, 267, 267, 274, 274, 299, 299, 310, 310, 325, 325, 332, 332, 354, 354, 370, 370, 385, 385, 438, 438, 440, 440, 443, 443, 457, 457, 496, 496, 523, 523, 533, 533, 538, 538, 563, 563, 566, 566, 654, 654, 691, 691, 710, 710, 779, 779, 897, 897, 990, 990, 1015, 1015, 1046, 1046, 1060, 1060, 1087, 1087, 1099, 1099, 1137, 1137, 1232, 1232, 1254, 1254, 1276, 1276, 1298, 1298], "q = (1/2, 1/2, 0)": [-58, -57, 24, 44, 46, 53, 61, 62, 67, 73, 79, 86, 87, 89, 96, 97, 103, 106, 112, 116, 120, 125, 127, 136, 140, 149, 153, 155, 161, 176, 190, 195, 205, 210, 214, 223, 236, 259, 264, 265, 268, 296, 299, 303, 308, 315, 320, 325, 336, 341, 343, 356, 372, 376, 378, 387, 433, 435, 441, 441, 442, 450, 460, 470, 488, 493, 506, 510, 529, 537, 548, 553, 563, 565, 566, 567, 651, 655, 687, 691, 702, 716, 776, 783, 897, 897, 983, 985, 1018, 1030, 1042, 1057, 1059, 1074, 1085, 1089, 1100, 1106, 1128, 1141, 1232, 1232, 1247, 1256, 1267, 1272, 1276, 1319], "q = (1, 0, 1/2)": [-56, -56, 39, 39, 53, 53, 62, 62, 74, 74, 83, 83, 94, 94, 98, 98, 101, 101, 108, 108, 122, 122, 132, 132, 145, 145, 152, 152, 165, 165, 198, 198, 207, 207, 217, 217, 241, 241, 274, 274, 292, 292, 299, 299, 311, 311, 319, 319, 340, 340, 344, 344, 371, 371, 378, 378, 436, 436, 441, 441, 449, 449, 468, 468, 497, 497, 518, 518, 528, 528, 533, 533, 563, 563, 566, 566, 654, 654, 692, 692, 709, 709, 777, 777, 897, 897, 991, 991, 1027, 1027, 1041, 1041, 1062, 1062, 1091, 1091, 1102, 1102, 1131, 1131, 1228, 1228, 1249, 1249, 1265, 1265, 1313, 1313]}, "dispersion_cm-1": {"(ζ, 0, 0)": {"ζ = 0": [-92, -63, 0, 0, 0, 57, 61, 66, 68, 76, 76, 80, 86, 90, 92, 96, 99, "…", 1260, 1265, 1276, 1285, 1291], "ζ = 1/2*": [-85, -71, 17, 19, 42, 55, 60, 65, 72, 74, 77, 83, 91, 93, 96, "…", 1259, 1265, 1265, 1276, 1324], "ζ = 1": [-79, -76, 3, 43, 56, 61, 64, 65, 68, 73, 74, 83, 85, 88, 92, "…", 1256, 1261, 1266, 1276, 1341]}, "(0, ζ, 0)": {"ζ = 0": [-84, -66, 0, 0, 0, 57, 62, 66, 69, 75, 76, 84, 86, 86, 92, 99, 102, "…", 1254, 1260, 1276, 1291, 1318], "ζ = 1/2*": [-54, -54, 35, 49, 53, 55, 57, 66, 67, 75, 77, 81, 87, 91, 94, "…", 1255, 1257, 1276, 1278, 1325], "ζ = 1": [-79, -76, 3, 43, 56, 61, 64, 65, 68, 73, 74, 83, 85, 88, 92, "…", 1256, 1261, 1266, 1276, 1341]}, "(0, 0, ζ)": {"ζ = 0": [-92, -36, 0, 0, 0, 58, 61, 66, 68, 75, 76, 80, 86, 92, 96, 99, 108, "…", 1260, 1276, 1285, 1291, 1300], "ζ = 1/4*": [-84, -43, 21, 32, 37, 51, 57, 59, 69, 77, 78, 86, 90, 90, 98, "…", 1259, 1276, 1280, 1294, 1299], "ζ = 1/2": [-64, -64, 39, 39, 42, 42, 68, 68, 70, 70, 81, 81, 91, 91, 100, 100, 105, 105, 115, 115, 123, 123, 128, 128, 138, 138, 153, 153, 177, 177, "…", 1137, 1137, 1232, 1232, 1254, 1254, 1276, 1276, 1298, 1298]}}, "density_of_states": {"bin_width_cm-1": 100, "percent_of_modes": [13, 15, 10, 12, 9, 10, 4, 4, 2, 2, 8, 3, 6, 1], "percent_imaginary": 1.9}, "mean_frequency_cm-1": null, "zero_point_energy_meV_per_atom": null, "vibrational_entropy_J_per_K_mol_atoms": null, "isochoric_heat_capacity_J_per_K_mol_atoms": null}, "ground_state": {"method": "r²SCAN", "program": "our DFT code", "energy_above_hull_meV_per_atom": 56, "magnetic_order": "none"}, "notes_on_the_results": {"notes": ["There are imaginary modes at 6 of the 6 wavevectors that were calculated. The lowest calculated mode is 92i cm⁻¹ at Γ. It has 90% of its kinetic energy on O. O moves furthest. So the crystal would distort at 0 K, unless zero-point motion prevents it. Heat can make such a structure stable, which harmonic phonons can't show.", "The sums over the modes don't count as values, since they need every mode to be real. With every imaginary mode, which is 1.9% of all, taken as a real one of the same size, the sums over the zone give a mean frequency of 491 cm⁻¹, a zero-point energy of 91.3 meV per atom, and at 298 K an entropy of 19.4 and a heat capacity of 16.3 J/(K·mol of atoms). The lowest gap in the spectrum runs from 363 to 369 cm⁻¹.", "The remaining notes are on the crystal's structure and ground state.", "The crystal's relaxation moved far from the starting structure."]}, "run_times": {"this_property": ["Our DFT code, r²SCAN single point (36 atoms, 24 k-points): 30 s on 4 vCPUs (Intel Xeon).", "Our DFT code, r²SCAN single point, 253 runs: from 7 s (36 atoms, 24 k-points) to 48 s (72 atoms, 12 k-points) on 16 vCPUs, summing to 93 min.", "Our DFT code, r²SCAN DFPT permittivity and Born charges with their ground state (36 atoms, 18 k-points, further k-points of its own for the field's response): 34 s on 16 vCPUs (AMD EPYC).", "phonopy, phonon spectrum and thermal properties from given force constants (36 atoms): 45 s on 4 vCPUs (Intel Xeon).", "phonopy, phonon density of states from given force constants (36 atoms): 12 s on 4 vCPUs (Intel Xeon).", "phonopy, phonon dispersion from given force constants (36 atoms): 2 s on 4 vCPUs (Intel Xeon).", "Together these used 25 vCPU-hours."]}}